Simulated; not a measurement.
{"material": "amorphous Nb₀.₈Pr₀.₂O₂.₃ on GaN", "family": "amorphous insulators on GaN and silicon carbide", "design": {"channel": "GaN", "host": "Nb", "guest": "Pr", "share": 0.2, "nitrogen": 0}, "what": "one cell of amorphous Nb₀.₈Pr₀.₂O₂.₃", "formula": "Nb24Pr6O69", "method": "Quenched from the melt with the learned potential PET-MAD, which also gave the vibrations, and relaxed with its cell in r²SCAN (our DFT code). The gap with vibrations is from one snapshot, so its difference from the gap at rest is noisy. A gap is at Γ. It passes over one filled level for every 20 anions, and up to as many empty ones that are spread over fewer than ten atoms. The number of empty levels that are passed over is 0 in r²SCAN, 0 in HSE06, and in dielectric-dependent PBE0 0 at rest and 3 in the snapshot. So those four gaps may not all end on the same level. With no empty level passed over in each, and the same filled ones, the gaps would be 3.59, 4.64, 5.29 and 4.40 eV. Our DFT code is version 0.2.0, and VASP is version 6.6.1, in our patched build r10. PET-MAD gives forces in two ways, as the gradient of its energy and by a quicker direct prediction, which needn't agree with it. This cell was quenched with the gradient, and the glasses in the method's own check against measurements with the direct forces. The optical permittivity is from r²SCAN in VASP.", "check_against_measurements": {"summary": "Barriers for holes were compared with 18 photoemission values from three groups, mostly of simple oxides on GaN. A change of insulator within one group's values was 0.63 eV off, against 1.03 eV for predicting no change, but among the metal oxides alone it was hardly better than predicting no change. Barriers for electrons failed the same check (1.6 eV off, no better than no change), and oxynitrides, the interface's own dipole and the other properties are unchecked.", "properties": {"barrier for holes": {"bar": "missed, with an error in a change of 0.63 eV, where 0.5 was allowed and predicting no change gives 1.03", "least_change_taken_as_resolved": "0.65 eV"}}, "failed": {"barrier for electrons": "an error in a change of 1.63 eV, against a bar of 0.50 and 1.60 for predicting no change"}}, "known_limit": "Against 12 measured cases on GaN and SiC, ten of this method's conduction edges were within about 0.8 eV, as often high as low. MgO's was about 3 eV too low, and that of an oxide of Al and Ti 1.5 eV too high. So a change in the barrier for electrons between insulators was no better than predicting none. Where our DFT code holds a lanthanide's 4f shell in the core, it uses pslibrary's PAW files with an added f projector. That projector was set by agreement with VASP, so a repeat in VASP isn't wholly independent.", "caveats": ["The learned potential treated Pr as La. DFT has Pr with its 4f shell in the core, so the edges leave out any 4f levels.", "By our own rule, a cell is partly crystallised if its cations' strongest Bragg peak is over half a perfect crystal's. Glassy ones have 0.15 to 0.4 of it, and some lie between.", "The hybrid's gaps of these glasses can miss those of real films by about 2 eV either way. Silica's is 9.9 eV against a measured 8.9 (Afanas'ev and Stesmans, 2000), and MgO's barriers on GaN are 2.3 eV for holes and 0.1 for electrons, against a measured 1.2 and 2.8 (Supardan and colleagues, 2019)."], "quench_ps": 14.4, "partly_crystallised": false, "density_g_cm3": 4.601, "optical_permittivity_zz": 4.221, "gap_ev": {"r2scan": 3.59, "hse06": 4.64, "dielectric_dependent_pbe0": 5.289, "dielectric_dependent_pbe0_with_vibrations": null}, "cations": {"Nb": {"anions_around": 5.458, "median_bond_angstrom": 1.965}, "Pr": {"anions_around": 7.667, "median_bond_angstrom": 2.494}}, "largest_force_left_ev_angstrom": 0.05, "structure_from_learned_potential": {"lattice_angstrom": [[11.58, 0.0, 0.0], [0.0, 11.58, 0.0], [0.0, 0.0, 11.58]], "sites_fractional": [["O", 0.8867, 0.6358, 0.3999], ["O", 0.7272, 0.4952, 0.5425], ["O", 0.9351, 0.918, 0.4918], ["Nb", 0.6606, 0.1378, 0.5594], ["Nb", 0.575, 0.8309, 0.6355], ["O", 0.7635, 0.903, 0.0611], ["Pr", 0.9238, 0.2127, 0.7669], ["Nb", 0.3663, 0.8923, 0.9841], ["O", 0.4024, 0.3613, 0.2738], ["O", 0.0597, 0.0567, 0.3682], ["Pr", 0.2243, 0.4379, 0.2096], ["O", 0.0061, 0.8363, 0.8766], ["O", 0.3472, 0.8578, 0.1314], ["Nb", 0.9501, 0.7013, 0.8057], ["O", 0.6717, 0.2815, 0.5058], ["O", 0.1324, 0.28, 0.3797], ["O", 0.8003, 0.7212, 0.895], ["O", 0.6306, 0.0645, 0.4177], ["O", 0.2273, 0.0854, 0.7521], ["O", 0.8834, 0.2421, 0.9871], ["Nb", 0.0949, 0.9026, 0.408], ["Nb", 0.9987, 0.5957, 0.5221], ["O", 0.43, 0.8818, 0.603], ["O", 0.4365, 0.1894, 0.4178], ["O", 0.448, 0.1541, 0.1603], ["O", 0.4984, 0.4624, 0.4978], ["O", 0.4281, 0.6217, 0.7019], ["O", 0.6446, 0.2621, 0.2671], ["Nb", 0.547, 0.1503, 0.2989], ["O", 0.3681, 0.596, 0.1568], ["Pr", 0.008, 0.9069, 0.0716], ["O", 0.5259, 0.2923, 0.9465], ["Nb", 0.1346, 0.9694, 0.8025], ["O", 0.0484, 0.0906, 0.921], ["Nb", 0.8783, 0.7156, 0.2565], ["Nb", 0.6007, 0.529, 0.6237], ["Pr", 0.7593, 0.4116, 0.3608], ["O", 0.2739, 0.2735, 0.0329], ["O", 0.1318, 0.5343, 0.0489], ["Nb", 0.6285, 0.8595, 0.1612], ["O", 0.2053, 0.9222, 0.9577], ["O", 0.8145, 0.1146, 0.6239], ["Pr", 0.2727, 0.7253, 0.5839], ["Nb", 0.296, 0.7289, 0.2567], ["Nb", 0.5327, 0.5946, 0.1307], ["Nb", 0.1377, 0.3719, 0.5279], ["O", 0.1038, 0.6377, 0.8049], ["O", 0.9757, 0.8403, 0.2744], ["O", 0.2735, 0.4937, 0.8597], ["O", 0.2128, 0.9346, 0.5078], ["O", 0.1996, 0.8503, 0.7262], ["O", 0.8812, 0.2455, 0.3375], ["O", 0.0554, 0.2965, 0.6379], ["O", 0.1922, 0.8625, 0.2823], ["O", 0.2866, 0.2923, 0.5567], ["O", 0.9292, 0.5967, 0.6632], ["Nb", 0.4096, 0.2005, 0.0136], ["Nb", 0.0283, 0.22, 0.0228], ["O", 0.0597, 0.3112, 0.1643], ["O", 0.355, 0.7226, 0.3998], ["Pr", 0.3426, 0.0861, 0.5895], ["O", 0.5062, 0.5366, 0.9628], ["O", 0.5863, 0.8105, 0.7935], ["O", 0.6735, 0.5421, 0.7711], ["O", 0.5304, 0.1203, 0.6489], ["O", 0.5844, 0.9941, 0.2227], ["O", 0.0121, 0.0997, 0.1482], ["O", 0.7367, 0.298, 0.788], ["O", 0.7686, 0.969, 0.8271], ["O", 0.9203, 0.7222, 0.0939], ["O", 0.8756, 0.8005, 0.6916], ["O", 0.5197, 0.7441, 0.2108], ["O", 0.9356, 0.5571, 0.9124], ["O", 0.1735, 0.6334, 0.2631], ["O", 0.5513, 0.8788, 0.0037], ["O", 0.6013, 0.5038, 0.2307], ["O", 0.7393, 0.7909, 0.2693], ["Nb", 0.8666, 0.9472, 0.6269], ["Nb", 0.7045, 0.8581, 0.9092], ["O", 0.2621, 0.4595, 0.4139], ["O", 0.694, 0.9313, 0.5922], ["O", 0.8365, 0.5485, 0.1849], ["O", 0.3988, 0.0523, 0.9424], ["Nb", 0.0204, 0.1989, 0.2925], ["O", 0.1456, 0.5311, 0.587], ["Nb", 0.8086, 0.5869, 0.0287], ["Nb", 0.398, 0.5926, 0.8546], ["O", 0.6691, 0.6799, 0.0637], ["Nb", 0.6311, 0.3925, 0.8491], ["O", 0.0667, 0.3417, 0.8954], ["O", 0.5988, 0.69, 0.5661], ["O", 0.5216, 0.4048, 0.7281], ["O", 0.7255, 0.4593, 0.9849], ["Nb", 0.1072, 0.5004, 0.904], ["O", 0.9927, 0.4453, 0.4554], ["O", 0.3635, 0.7411, 0.9091], ["O", 0.0851, 0.7373, 0.4894], ["Nb", 0.3914, 0.3641, 0.4314], ["O", 0.995, 0.013, 0.7107]]}, "structure_after_r2scan": {"lattice_angstrom": [[11.347, -0.272, 0.214], [-0.272, 11.361, 0.131], [0.214, 0.131, 11.713]], "sites_fractional": [["O", 0.8738, 0.6392, 0.4033], ["O", 0.7456, 0.4813, 0.5489], ["O", 0.9467, 0.8962, 0.5138], ["Nb", 0.6589, 0.1223, 0.5482], ["Nb", 0.5742, 0.8151, 0.6338], ["O", 0.7742, 0.9026, 0.0467], ["Pr", 0.9054, 0.2005, 0.7893], ["Nb", 0.3836, 0.8735, 0.9624], ["O", 0.3804, 0.3666, 0.2807], ["O", 0.0578, 0.0587, 0.3804], ["Pr", 0.2031, 0.4523, 0.2328], ["O", 0.0091, 0.8399, 0.88], ["O", 0.3468, 0.8383, 0.1079], ["Nb", 0.9461, 0.704, 0.8145], ["O", 0.6742, 0.2707, 0.4957], ["O", 0.123, 0.2927, 0.3767], ["O", 0.7996, 0.7112, 0.9137], ["O", 0.6092, 0.0536, 0.4097], ["O", 0.2365, 0.1022, 0.7583], ["O", 0.898, 0.2336, 0.9945], ["Nb", 0.0999, 0.9034, 0.4021], ["Nb", 0.9851, 0.6011, 0.522], ["O", 0.435, 0.8739, 0.594], ["O", 0.4241, 0.1887, 0.4167], ["O", 0.4236, 0.15, 0.1618], ["O", 0.5072, 0.4505, 0.5097], ["O", 0.4531, 0.6492, 0.6845], ["O", 0.6333, 0.2617, 0.2614], ["Nb", 0.5323, 0.1439, 0.2929], ["O", 0.3614, 0.592, 0.1739], ["Pr", 0.0485, 0.9023, 0.0789], ["O", 0.5095, 0.2964, 0.9506], ["Nb", 0.1397, 0.9771, 0.8029], ["O", 0.0514, 0.0743, 0.9311], ["Nb", 0.8709, 0.7209, 0.261], ["Nb", 0.6148, 0.5285, 0.6189], ["Pr", 0.7606, 0.4075, 0.3589], ["O", 0.2447, 0.227, 0.0107], ["O", 0.1543, 0.5231, 0.0393], ["Nb", 0.634, 0.8625, 0.1502], ["O", 0.2202, 0.9146, 0.9417], ["O", 0.8184, 0.1156, 0.6137], ["Pr", 0.2694, 0.7233, 0.5857], ["Nb", 0.2979, 0.7378, 0.2541], ["Nb", 0.5273, 0.5879, 0.1383], ["Nb", 0.1218, 0.3722, 0.5333], ["O", 0.1018, 0.6442, 0.7998], ["O", 0.9782, 0.8442, 0.2811], ["O", 0.2744, 0.5001, 0.8276], ["O", 0.2249, 0.9293, 0.4921], ["O", 0.2015, 0.8697, 0.7075], ["O", 0.8739, 0.2377, 0.3288], ["O", 0.0311, 0.2901, 0.6384], ["O", 0.1983, 0.8809, 0.2664], ["O", 0.2683, 0.2833, 0.5516], ["O", 0.9181, 0.6398, 0.6626], ["Nb", 0.3973, 0.1835, 0.0101], ["Nb", 0.0483, 0.213, 0.0238], ["O", 0.0631, 0.3101, 0.1624], ["O", 0.3474, 0.7335, 0.3975], ["Pr", 0.3403, 0.0766, 0.5875], ["O", 0.5032, 0.5407, 0.9705], ["O", 0.5952, 0.827, 0.7891], ["O", 0.6851, 0.5391, 0.7694], ["O", 0.5305, 0.1146, 0.6457], ["O", 0.5852, 0.0007, 0.2023], ["O", 0.0299, 0.0922, 0.1547], ["O", 0.7237, 0.2981, 0.8009], ["O", 0.7701, 0.0174, 0.8354], ["O", 0.9285, 0.7246, 0.1015], ["O", 0.8332, 0.8268, 0.742], ["O", 0.5138, 0.7474, 0.2072], ["O", 0.9412, 0.5564, 0.9231], ["O", 0.1603, 0.6484, 0.26], ["O", 0.5653, 0.8677, 0.9937], ["O", 0.5937, 0.5009, 0.2416], ["O", 0.7375, 0.806, 0.269], ["Nb", 0.8673, 0.9536, 0.6336], ["Nb", 0.7252, 0.8742, 0.8925], ["O", 0.2625, 0.4743, 0.4361], ["O", 0.6939, 0.9294, 0.5849], ["O", 0.8409, 0.5456, 0.1972], ["O", 0.4224, 0.0432, 0.9335], ["Nb", 0.0188, 0.1963, 0.2918], ["O", 0.1201, 0.5287, 0.5999], ["Nb", 0.8143, 0.5876, 0.0422], ["Nb", 0.4204, 0.5718, 0.8314], ["O", 0.6769, 0.6741, 0.0871], ["Nb", 0.6325, 0.4013, 0.8679], ["O", 0.0697, 0.3402, 0.8863], ["O", 0.637, 0.6854, 0.5566], ["O", 0.4993, 0.4369, 0.7584], ["O", 0.7229, 0.4548, 0.9968], ["Nb", 0.112, 0.5008, 0.8984], ["O", 0.9859, 0.4497, 0.4504], ["O", 0.3778, 0.7296, 0.886], ["O", 0.0904, 0.7285, 0.4768], ["Nb", 0.3833, 0.3651, 0.4358], ["O", 0.9973, 0.0205, 0.7149]]}, "notes_on_the_results": {"why_null": "Values of dielectric_dependent_pbe0_with_vibrations that aren't known to be sound are left out."}, "run_times": ["r²SCAN and HSE06 on the channel's crystal in our DFT code (4 atoms): 11 s on 16 vCPUs (Intel Xeon).", "melt and quench of the insulator on the channel with PET-MAD, 10 runs (276 atoms): 1,212 to 19,611 s each on 16 vCPUs (AMD EPYC).", "r²SCAN relaxation of the stack in our DFT code, 10 runs (366 atoms): 498 to 903 s each on 16 vCPUs (AMD EPYC, Intel Xeon).", "melt, quench and vibrations of the glass with PET-MAD, on its energy's gradient, 6 runs (99 atoms): 1,891 to 3,119 s each on 4 vCPUs (Intel Xeon).", "r²SCAN relaxation of the glass in our DFT code, 6 runs (99 atoms): 138 to 1,473 s each on 16 vCPUs (AMD EPYC, Intel Xeon).", "levels of the glass in our DFT code, once with HSE06 and twice with dielectric-dependent PBE0, 6 runs (99 atoms): 249 to 431 s each on 16 vCPUs (AMD EPYC, Intel Xeon)."]}